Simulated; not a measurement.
{"film": "amorphous InGaZnO₄", "defect": "one added H", "method": "Plane-wave PAW DFT in VASP 6.6.1, with the potentials In_d, Ga_d_GW, Zn, O and H, at 450 eV, in a periodic amorphous cell of about 72 metal atoms, made self-consistent at the one k-point (¼, ¼, ¼). Each run begins with a rough one in PBEsol, which in a charged cell gives a BRMIX warning, as it starts from neutral atoms. Every run is a single point at a structure that r²SCAN relaxed in our DFT code, in a cell that a learned potential had quenched. A defect's structure is a minimum from a search about one site. It needn't be the lowest there, nor its charge the stable one. The cell has one defect for about 100 O, and a uniform background cancels any charge. Its O are matched to the perfect film's by the least movement, which also names any vacant site, and a distance from the defect is from the nearest of that site and its H. r²SCAN and LAK are meta-GGAs, and HSE06 is a screened hybrid. A quadrupole coupling, as NMR sees it, is C_Q = eQV_zz/h, where V_zz is the largest principal value in size of the electric field gradient at the nucleus, with the atoms at rest and no spin. η is that tensor's asymmetry, from 0 to 1, and near 1 the sign of C_Q means little. Q is 2.85783 for ²H, −25.58 for ¹⁷O, 772 for ¹¹⁵In, 107 for ⁷¹Ga and 122 for ⁶⁷Zn, in mb (Pyykkö, Mol. Phys. 116, 1328, 2018), the last good to 8%. The cores are frozen, so their polarisation is left out. The atoms described are any H, any hydroxyl's O, the nearest metal to any H on metal and, where electrons are trapped, the nearby metal or pair of metals whose spheres gain most s electrons in r²SCAN. Beside an H, those must also match the metals that hold the electrons in our DFT code. If that leaves no O or no metal, the most changed one is added, which is that within 4 Å whose 1s level the defect moves most, up or down. In, Ga and Zn count as bonded to O within 2.65, 2.35 and 2.5 Å, and to H within 2.45, 2.2 and 2.25, and H to O within 1.3.", "film's_making": "The film is modelled by 8 cubic, periodic and stoichiometric cells of 168 atoms, with no surface and no hydrogen of their own. A learned potential cooled each from a melt, at 10 K/ps from 1,900 to 700 K, at no pressure. r²SCAN relaxed the cells to zero pressure, though a cube keeps a shear stress of about 1 GPa, and aged them: it put a vacancy (neutral, and +2) or a proton at each O, or a hydride beside each metal atom, relaxed, undid that and relaxed again, and kept any form that was over 0.04 eV lower with no O–O or metal–metal bond. A wider search can still find lower ones. A sputtered or ALD film isn't made so, and its structure may differ.", "known_errors": "Against PySCF's r²SCAN with all electrons in 11 small molecules, the gradients at In, Ga and Zn were on average 10 to 12% too small with the usual potentials, and 2 to 4% with semicore ones, which free the next s and p shells. With either they were about 4% too small at O, and 3% too large at H. In four cells of amorphous InGaZnO₄, semicore potentials raised In's by 10%, Ga's by 9% and Zn's by 4%. No value here is corrected for that. In five defects' cells with the usual potentials, a cutoff of 600 eV or four k-points moved an element's in r²SCAN by under 1% on average. No larger cell was tried, and no second code has repeated a film.", "lab_check": "Against seven measured couplings of Zn, Ga and O in crystalline oxides and hydroxides, r²SCAN's median miss was 20%, which misses our bar of 15%, LAK's 20% and HSE06's 18%. r²SCAN's were 20 to 26% too small at three Ga, 43% at the one Zn, and up to 17% too large at three O. With semicore potentials, which we tried afterwards, its median miss was 18%. We found none at In or H, or in a film.", "series": "Quadrupole couplings: added H atoms in amorphous InGaZnO₄", "cell": {"name": "cell 2, site 148", "atoms_with_no_defect": "In24 Ga24 Zn24 O96", "side_Å": 12.93, "film's_density_g/cm³": 5.84}, "charge": "−1", "hydrogen_is": "H on metal", "atoms_within_4_Å_of_the_defect_or_described_below,_by_their_numbers_in_this_cell,_xyz_in_Å": "H 168: 0.00 0.00 0.00; Zn 50: -1.36 -0.88 0.64; In 20: -0.75 1.96 0.11; O 130: -2.05 0.70 1.47; O 78: -1.27 -2.38 -0.70; O 126: -1.31 1.57 -1.94; Zn 64: -0.61 -1.58 -2.35; O 75: 1.08 2.51 -1.00; O 148: 1.36 -2.07 -1.65; Ga 33: 0.50 1.46 -2.57; O 107: 2.56 0.98 1.27; O 104: -0.89 -2.38 1.88; O 154: 0.19 2.46 2.07; In 5: 0.58 -3.18 0.04; Zn 53: 2.91 -0.93 1.39; In 4: 2.97 1.54 -0.68; In 12: -0.90 0.95 3.21; O 120: 2.33 0.74 -2.64; O 149: 0.65 -0.47 3.51; O 115: 1.84 -2.65 1.63; O 135: -0.21 0.00 -3.61; O 93: 3.53 -0.67 -0.59; Ga 24: 2.81 -1.07 -2.35; Ga 28: 0.50 -2.23 3.09; Ga 29: 2.00 2.27 2.44; O 147: -2.51 -1.03 -2.80", "about_this_form": ["This form came from a search for H on metal, which usually isn't the lowest at this charge: in r²SCAN a hydroxyl beside a metal–metal bond is often lower.", "The film doesn't go back once this defect is undone, so its changes include a lasting rearrangement."], "nuclei": [{"nucleus": "²H of atom 168", "is": "an H on metal", "neighbours_(and_how_many_O_each_metal_has)": "Zn at 1.75 Å (3 O), In at 2.10 Å (5 O); nearest O at 2.62 and 2.79 Å", "C_Q_MHz": {"r²SCAN": 0.028, "LAK": 0.029, "HSE06": 0.029}, "η": {"r²SCAN": 0.91, "LAK": 0.92, "HSE06": 0.88}}, {"nucleus": "¹⁷O of atom 115", "is": "the most changed O within 4 Å", "neighbours_(and_how_many_O_each_metal_has)": "Ga at 2.03 Å (4 O), Zn at 2.04 Å (4 O), In at 2.09 Å (6 O), Zn at 2.11 Å (4 O)", "from_the_defect_Å": 3.61, "in_the_perfect_film": "Zn at 2.03 Å (4 O), Ga at 2.05 Å (4 O), Zn at 2.07 Å (4 O), In at 2.12 Å (6 O)", "moved_from_there_Å": 0.04, "in_the_perfect_film_in_r²SCAN": {"C_Q_MHz": -2.08, "η": 0.59}, "C_Q_MHz": {"r²SCAN": -2.38, "LAK": -2.28, "HSE06": -2.46}, "η": {"r²SCAN": 0.54, "LAK": 0.57, "HSE06": 0.49}}, {"nucleus": "⁶⁷Zn of atom 50", "is": "the nearest metal to an H on metal", "neighbours": "O at 1.92, 2.00 and 2.01 Å; H at 1.75 Å; nearest metal In at 2.96 Å", "from_the_defect_Å": 1.75, "in_the_perfect_film": "O at 1.87, 1.99, 2.12 and 2.19 Å; nearest metal In at 3.10 Å", "moved_from_there_Å": 0.69, "in_the_perfect_film_in_r²SCAN": {"C_Q_MHz": -31.4, "η": 0.37}, "C_Q_MHz": {"r²SCAN": 27.1, "LAK": 27.4, "HSE06": -28.0}, "η": {"r²SCAN": 1.0, "LAK": 0.97, "HSE06": 0.98}}], "other_atoms_within_4_Å": {"columns": "the atom (and its neighbours), its distance from the defect in Å, C_Q in MHz in the perfect film in r²SCAN, the same here in r²SCAN, LAK and HSE06, and η here in r²SCAN", "rows": ["In 20 (5 O and 1 H, was 5 O) 2.10 -160 -164 -161 -173 0.99", "O 130 (In3Zn) 2.62 1.29 2.25 2.17 2.27 0.06", "O 78 (In2Zn2) 2.78 2.96 2.13 2.07 2.15 0.49", "O 126 (InGa2, was InGaZn) 2.82 3.93 4.28 4.06 4.45 0.62", "Zn 64 (5 O, was 6 O) 2.90 3.0 19.0 19.5 19.0 0.58", "O 75 (In2GaZn) 2.91 -2.30 -1.37 -1.22 -1.50 0.33", "O 148 (In2GaZn) 2.98 -3.85 -3.12 -2.94 -3.28 0.36", "Ga 33 (5 O) 3.00 -18.3 7.7 7.8 8.1 0.51", "O 107 (InGaZn) 3.02 4.36 4.79 4.43 5.00 0.22", "O 104 (In2GaZn) 3.16 -3.06 3.52 3.34 3.65 0.66", "O 154 (In2GaZn) 3.22 -2.27 -2.18 -2.08 -2.25 0.13", "In 5 (6 O) 3.23 114 -109 -109 -116 0.97", "Zn 53 (4 O) 3.35 20.0 20.7 21.1 21.2 0.45", "In 4 (5 O) 3.42 -207 208 206 221 0.74", "In 12 (6 O) 3.47 -150 -125 -123 -134 0.31", "O 120 (In2Ga2) 3.60 -2.36 -2.65 -2.53 -2.73 0.45", "O 149 (In2Ga) 3.60 4.58 4.59 4.30 4.78 0.88", "O 135 (Ga2Zn2) 3.62 4.31 2.54 2.39 2.61 0.43", "O 93 (In2GaZn) 3.64 2.00 -2.23 -2.12 2.36 0.99", "Ga 24 (5 O) 3.82 -10.0 -6.9 -6.9 -7.1 0.66", "Ga 28 (4 O) 3.84 28.2 27.7 28.2 28.8 0.32", "Ga 29 (4 O) 3.89 11.2 9.3 9.3 9.6 0.81", "O 147 (Ga3Zn) 3.90 -2.86 -2.08 -1.99 -2.19 0.69"]}, "run_times": ["r²SCAN ground state, with core levels and field gradients, in VASP, 2 runs (168 to 169 atoms): 530 to 1,333 s each on 16 vCPUs (AMD EPYC, Intel Xeon).", "LAK ground state, with core levels and field gradients, in VASP (169 atoms): 956 s on 16 vCPUs (AMD EPYC).", "HSE06 ground state, with core levels and field gradients, in VASP (169 atoms): 3,102 s on 16 vCPUs (AMD EPYC)."]}